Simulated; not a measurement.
{"formula": "ZrNbSe4", "space_group": "C2/m", "property": "one free layer's structure and bands, and the energy to peel it off the crystal", "method": {"name": "r²SCAN+rVV10", "program": "dft", "known_error": "In our tests its exfoliation energies lay within the wide scatter of measurements for three crystals and 35% under the one measurement for a fourth, and of gapless layers only graphene has been compared, whose work function it put 0.3 eV too low."}, "notes": ["The layer's values leave out spin–orbit coupling.", "The shortest contact between the crystal's layers is Se–Se.", "The layer was relaxed with about 14 Å of vacuum between its images, keeping its symmetry, and wasn't tested for distortions or unstable vibrations. Its cell is converged to about 0.3% by its stress, with any steps made between relaxations in fixed cells.", "The space group and the ground state are the bulk crystal's, as are the sizes of the errors in the later notes, though their warnings about the method hold for the layer too."], "caution": "Some of these results are doubtful; see the notes after them.", "values": {"exfoliation_energy_meV_per_Å2": 22.2, "exfoliation_energy_meV_per_atom": 84, "exfoliation_energy_from_a_better_stacking_meV_per_Å2": 22.5, "layer_band_gap_eV": 0.0, "layer_states_at_fermi_level_per_eV_per_atom": 0.39, "layer_work_function_eV": 5.2, "layer_magnetic_order": "none", "layer_thickness_between_outermost_nuclei_Å": 3.25, "layer_strain_when_freed_percent": 0.0, "layer_spacing_in_the_crystal_Å": 6.22, "shortest_contact_between_layers_Å": 3.61}, "structure": {"free_layer": {"layer_group_in_its_standard_setting": "p2/m11", "cell": {"a": 3.621, "b": 6.307, "gamma": 90.0}, "columns": ["element", "x", "y", "height_Å"], "atoms": [["Zr", 0.0, 0.0, 0.0], ["Nb", 0.5, 0.5, 0.0], ["Se", 0.5, 0.8243, -1.624], ["Se", 0.0, 0.3398, -1.604], ["Se", 0.0, 0.6602, 1.604], ["Se", 0.5, 0.1757, 1.624]], "relaxed_in": "r²SCAN+rVV10"}, "bulk_crystal": {"cell": {"a": 13.903, "b": 3.621, "c": 6.307, "beta": 116.6}, "sites": [["Zr", "2a", 0, 0, 0], ["Nb", "2d", 0, 0.5, 0.5], ["Se", "4i", 0.1292, 0, 0.7879], ["Se", "4i", 0.3694, 0, 0.6955]], "relaxed_in": "r²SCAN+rVV10", "starting_structure": "a guess, made by putting other elements into a structure that a learned potential had relaxed, and scaling its cell"}}, "ground_state": {"method": "r²SCAN+rVV10", "program": "dft", "energy_above_hull_meV_per_atom": 60, "magnetic_order": "none"}, "notes_on_the_results": {"notes": ["By an estimate from runs of rigid layers, the crystal would gain 0.3 meV/Å² by sliding its layers to another stacking."]}, "run_times": {"this_property": ["r²SCAN+rVV10 single point, 11 runs (6 atoms): from 15 s (135 k-points, spin-polarised, cell with vacuum) to 31 s (1,485 k-points) on 16 vCPUs (AMD EPYC), summing to 4.0 min.", "r²SCAN+rVV10 single point, 2 runs (6 atoms, 135 k-points, cell with vacuum): 17 to 22 s each on 4 vCPUs (AMD EPYC).", "r²SCAN+rVV10 relaxation in a fixed cell, 3 runs (6 atoms, 135 k-points, cell with vacuum): from 7 s to 14 s (both of those: 4 steps) on 16 vCPUs (AMD EPYC), summing to 32 s.", "r²SCAN+rVV10 single point with band energies (6 atoms, 135 k-points, bands at 168 k-points, cell with vacuum): 15 s on 16 vCPUs (AMD EPYC).", "Together these used 80 vCPU-minutes."]}}